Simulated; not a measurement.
{"material": "amorphous SiO₂/largely crystalline HfO₂ with an oxide layer of 75% B and 25% In", "family": "dipole layers between amorphous silica and largely crystalline hafnia", "design": {"dopant": "B", "codopant": "In", "share": 25}, "added_cations_1e14_per_cm2": {"B": 5.44, "In": 1.81}, "method": "Learned potentials made this structure. NEP89 quenched the two films, and PET-MAD relaxed them, and then, with every mass set to 25 u, melted the middle of the stack at 5000 K, held it at 3200 K for 4.5 ps, cooled it to 1400 K in 9 ps and then to 100 K, and relaxed it. r²SCAN at 500 eV (PAW, Γ point, dipole correction) then relaxed it for up to 12 steps, towards 0.12 eV/Å. Atoms tagged 0 stayed where the potentials put them, and those tagged 2 moved as one body. The undoped stacks' and crystalline oxides' values were calculated beforehand in the DFT code, with the same PAW files. A threshold shift is the vacuum step of a blank, which is the same stack with a layer of HfO₂, less this stack's.", "check_against_measurements": "This method missed its check: for six elements, differences between mean shifts were 0.32 V off, where 0.25 was allowed and predicting no change gives 0.44. That supports a large change's direction, and not its size. The other quantities are unchecked. No measured shift was compared for B. No measured shift was compared for In.", "limits": "There is no silicon channel, gate metal or fixed charge, and the layer was put at the interface by hand. The potentials have no explicit long-range electrostatics. PET-MAD's energies favour large dipoles more than r²SCAN's do, so it probably exaggerates differences between layers. The slab's free faces can set its gap. The melt's height is fixed by an assumed volume for each oxide, which the added thickness mostly repeats.", "note": "This is one small glass. Its step scatters from glass to glass by 0.6 to 1.2 V, depending on the layer, so only the mean of many is a prediction. A state's shares are as the DFT code divides it among the atoms, and another division would give other shares.", "zero_of_the_shifts": "The blank only adds HfO₂ to HfO₂, which should shift nothing, yet its vacuum step lies 0.26 ± 0.05 V from that of the stack with no layer, for an unknown cause. So the zero of these shifts is unsure by about that much, and those from the blank were mostly more negative than the measured ones. This layer's mean shift is negative from the blank and positive from the stack with no layer, so the calculation doesn't show which way it moves a threshold.", "threshold_shift_of_all_cells_V": {"mean": -0.153, "standard_error": 0.076, "cells": 126, "mean_from_the_stack_with_no_layer": 0.111}, "r2SCAN": {"vacuum_step_hafnia_less_silica_eV": -0.715, "slab_gap_eV": 3.661, "highest_filled_state_shares": {"O": 0.96, "Si": 0.0, "Hf": 0.04, "In": 0.0, "B": 0.0}, "lowest_empty_state_shares": {"O": 0.5, "Si": 0.0, "Hf": 0.05, "In": 0.4, "B": 0.04}, "threshold_shift_V": -1.143, "largest_force_left_eV_per_angstrom": 0.388, "dopants": {"B": {"effective_coordination_number": 2.77, "oxygen_bond_angstrom": 1.351, "share_of_its_oxygens_on_Si": 0.14, "share_of_its_oxygens_on_Hf": 0.57}, "In": {"effective_coordination_number": 4.76, "oxygen_bond_angstrom": 2.118, "share_of_its_oxygens_on_Si": 0.0, "share_of_its_oxygens_on_Hf": 0.8}}, "Si_O_Si_bridges": 47, "oxygens_on_one_Si": 2, "O_O_bonds": 0}, "structure_from_the_learned_potentials": {"cell_angstrom": [10.5, 10.5, 29.0], "elements": "O O Si O Si O O O O O Si Si O O O O O O O Si O O Si O O O O O Si O O O O Si O Si O Si O O Si O O O Si O O O Si O Si Si Si Si Si O O O O O O O O O Si Si Si Si O Si O Si Hf O O O Hf Hf O O O O O O Hf Hf O O O O O O O O O O O O O O O Hf Hf O O Hf Hf O O Hf Hf O O O Hf O O Hf Hf Hf O Hf O O O O O Hf O O Hf Hf O Hf O O O O Hf Hf O O Hf Hf O In O O O O B O B B B O O O O In O B O B", "tags": "00010011011110000011101100110101000001010110010010111111110011111000000011221221212122212111122122222211211112222122112211212112221121111212111211111111111111111111", "positions_angstrom": [[3.497, 2.172, 6.339], [4.709, 10.22, 8.666], [0.591, 2.062, 8.701], [7.519, 2.598, 9.374], [2.102, 1.363, 6.349], [1.678, 7.81, 5.241], [0.638, 2.097, 10.315], [3.214, 3.627, 11.572], [9.574, 1.588, 8.357], [8.593, 0.461, 10.557], [6.987, 4.036, 9.793], [9.508, 5.202, 11.412], [5.668, 3.82, 10.677], [1.025, 2.388, 5.684], [9.637, 4.157, 6.432], [4.038, 8.484, 5.893], [7.383, 0.137, 8.308], [5.687, 0.768, 6.499], [4.874, 8.112, 10.779], [4.467, 4.6, 11.388], [10.334, 5.918, 10.205], [10.448, 8.305, 8.974], [4.61, 1.016, 9.64], [8.094, 4.728, 10.753], [1.365, 6.654, 7.622], [8.922, 6.267, 8.053], [8.382, 7.691, 10.307], [2.352, 7.834, 9.894], [2.509, 8.99, 5.999], [9.057, 9.254, 12.438], [2.26, 10.498, 5.474], [3.276, 1.206, 10.546], [4.19, 7.248, 8.27], [8.236, 1.189, 9.176], [9.948, 6.637, 5.706], [6.011, 10.142, 7.64], [7.526, 5.428, 6.012], [3.869, 7.261, 9.848], [5.747, 3.474, 6.414], [5.065, 9.709, 12.782], [4.978, 2.168, 6.954], [9.197, 6.448, 12.455], [10.31, 3.923, 12.032], [4.911, 2.234, 8.597], [9.001, 5.64, 6.561], [6.927, 7.823, 12.438], [5.216, 6.1, 6.374], [1.629, 1.094, 7.898], [0.325, 2.376, 11.873], [0.963, 3.523, 8.061], [5.375, 8.209, 12.316], [9.504, 7.037, 9.334], [5.664, 0.645, 12.356], [3.178, 2.069, 11.946], [8.445, 7.817, 11.932], [3.922, 5.782, 10.462], [5.056, 4.923, 12.854], [1.711, 1.938, 12.649], [6.573, 4.87, 8.467], [2.074, 9.091, 7.552], [7.21, 0.727, 12.85], [5.785, 0.831, 10.744], [9.756, 1.4, 12.625], [4.477, 1.663, 12.857], [8.634, 0.315, 12.155], [6.244, 4.941, 6.86], [4.938, 7.596, 6.902], [1.471, 7.997, 8.547], [6.199, 8.6, 7.174], [1.042, 6.544, 6.023], [1.518, 5.007, 5.739], [0.704, 3.779, 6.459], [9.744, 9.094, 19.578], [4.73, 7.923, 19.713], [6.358, 6.528, 21.944], [9.858, 4.005, 21.754], [6.445, 3.737, 19.561], [8.108, 5.413, 22.236], [8.104, 9.292, 23.69], [7.651, 10.331, 16.625], [6.358, 4.004, 21.752], [10.398, 2.635, 17.682], [2.858, 6.527, 21.945], [4.006, 1.426, 16.196], [4.607, 5.414, 22.236], [1.106, 0.165, 22.222], [8.111, 6.853, 23.756], [8.025, 10.325, 20.111], [9.857, 1.284, 21.936], [2.876, 2.454, 17.903], [5.809, 9.225, 15.558], [8.303, 2.702, 19.331], [4.564, 5.112, 20.139], [4.605, 9.293, 23.693], [4.608, 6.852, 23.759], [1.127, 5.2, 20.085], [6.355, 9.256, 21.74], [4.606, 4.039, 23.705], [9.858, 6.53, 21.934], [4.606, 1.597, 23.75], [9.858, 9.259, 21.738], [6.358, 8.002, 23.326], [2.861, 8.941, 19.628], [2.763, 5.115, 18.103], [2.858, 9.254, 21.739], [8.259, 6.308, 18.261], [9.959, 3.824, 19.614], [1.165, 2.613, 19.858], [6.258, 5.823, 14.623], [1.106, 5.413, 22.234], [9.858, 8.001, 23.321], [1.108, 4.039, 23.706], [1.107, 1.596, 23.752], [9.917, 5.148, 18.096], [2.858, 8.002, 23.327], [2.857, 1.28, 21.934], [9.865, 7.678, 18.115], [4.621, 1.209, 18.354], [9.858, 2.746, 23.334], [6.357, 2.746, 23.332], [1.045, 0.75, 16.196], [1.118, 1.107, 18.481], [8.106, 4.039, 23.708], [2.275, 3.093, 15.656], [2.856, 4.003, 21.751], [1.079, 7.934, 19.889], [2.788, 7.678, 18.054], [4.606, 0.164, 22.22], [1.103, 6.852, 23.756], [6.357, 1.28, 21.938], [8.342, 1.482, 17.55], [2.886, 3.864, 19.64], [8.107, 1.597, 23.754], [1.125, 6.528, 18.376], [1.115, 10.387, 20.094], [4.614, 10.495, 20.068], [8.178, 5.128, 20.081], [1.106, 9.292, 23.692], [0.215, 2.575, 15.722], [8.107, 0.167, 22.221], [6.368, 2.123, 17.959], [4.625, 2.674, 19.733], [6.322, 9.177, 19.708], [2.857, 2.746, 23.33], [6.366, 5.211, 18.208], [2.736, 10.209, 15.966], [10.499, 4.523, 15.005], [4.697, 7.178, 13.365], [7.793, 7.865, 19.443], [5.689, 9.891, 17.821], [3.057, 2.422, 16.473], [9.831, 0.147, 18.268], [6.437, 6.522, 15.781], [5.328, 5.975, 13.643], [6.444, 9.815, 16.63], [3.513, 8.506, 15.424], [5.2, 7.072, 16.311], [1.009, 6.507, 16.174], [8.807, 2.142, 15.762], [4.489, 6.33, 18.336], [2.818, 10.386, 18.132], [0.512, 5.534, 15.572], [7.592, 6.698, 16.395], [4.796, 8.303, 15.738]]}, "structure_after_r2SCAN": {"cell_angstrom": [10.5, 10.5, 29.0], "elements": "O O Si O Si O O O O O Si Si O O O O O O O Si O O Si O O O O O Si O O O O Si O Si O Si O O Si O O O Si O O O Si O Si Si Si Si Si O O O O O O O O O Si Si Si Si O Si O Si Hf O O O Hf Hf O O O O O O Hf Hf O O O O O O O O O O O O O O O Hf Hf O O Hf Hf O O Hf Hf O O O Hf O O Hf Hf Hf O Hf O O O O O Hf O O Hf Hf O Hf O O O O Hf Hf O O Hf Hf O In O O O O B O B B B O O O O In O B O B", "tags": "00010011011110000011101100110101000001010110010010111111110011111000000011221221212122212111122122222211211112222122112211212112221121111212111211111111111111111111", "positions_angstrom": [[3.497, 2.172, 6.339], [4.709, 10.22, 8.666], [0.591, 2.062, 8.701], [7.494, 2.587, 9.388], [2.102, 1.363, 6.349], [1.678, 7.81, 5.241], [0.626, 2.123, 10.317], [3.23, 3.635, 11.444], [9.574, 1.588, 8.357], [8.611, 0.447, 10.543], [6.994, 4.043, 9.802], [9.519, 5.204, 11.42], [5.727, 3.915, 10.775], [1.025, 2.388, 5.684], [9.637, 4.157, 6.432], [4.038, 8.484, 5.893], [7.383, 0.137, 8.308], [5.687, 0.768, 6.499], [4.832, 8.256, 10.749], [4.458, 4.66, 11.407], [10.344, 5.948, 10.229], [10.448, 8.305, 8.974], [4.617, 1.011, 9.639], [8.147, 4.715, 10.708], [1.365, 6.654, 7.622], [8.922, 6.267, 8.053], [8.342, 7.677, 10.302], [2.343, 7.847, 9.893], [2.509, 8.99, 5.999], [8.864, 9.234, 12.46], [2.26, 10.498, 5.474], [3.277, 1.182, 10.533], [4.19, 7.248, 8.27], [8.236, 1.189, 9.176], [9.948, 6.637, 5.706], [6.011, 10.142, 7.64], [7.526, 5.428, 6.012], [3.873, 7.323, 9.847], [5.747, 3.474, 6.414], [5.234, 9.759, 12.819], [4.978, 2.168, 6.954], [9.147, 6.441, 12.456], [10.304, 3.924, 12.069], [4.911, 2.234, 8.597], [9.001, 5.64, 6.561], [6.789, 7.631, 12.414], [5.216, 6.1, 6.374], [1.629, 1.094, 7.898], [0.349, 2.38, 11.894], [0.963, 3.523, 8.061], [5.298, 8.247, 12.305], [9.495, 7.043, 9.344], [5.705, 0.722, 12.356], [3.196, 2.097, 11.902], [8.322, 7.77, 11.934], [3.983, 5.854, 10.464], [4.834, 5.043, 12.92], [1.753, 1.978, 12.629], [6.573, 4.87, 8.467], [2.074, 9.091, 7.552], [7.252, 0.896, 12.824], [5.798, 0.847, 10.735], [9.8, 1.351, 12.619], [4.5, 1.727, 12.816], [8.623, 0.327, 12.14], [6.244, 4.941, 6.86], [4.938, 7.596, 6.902], [1.471, 7.997, 8.547], [6.199, 8.6, 7.174], [1.042, 6.544, 6.023], [1.518, 5.007, 5.739], [0.704, 3.779, 6.459], [8.237, 9.46, 19.838], [3.234, 8.269, 19.932], [4.84, 6.881, 22.191], [8.34, 4.358, 22.001], [4.918, 4.095, 19.808], [6.59, 5.766, 22.483], [6.585, 9.645, 23.937], [6.144, 10.64, 16.945], [4.84, 4.357, 21.999], [8.879, 3.003, 17.952], [1.339, 6.881, 22.192], [2.465, 1.769, 16.443], [3.089, 5.767, 22.483], [-0.412, 0.518, 22.469], [6.593, 7.206, 24.003], [6.498, 10.713, 20.337], [8.339, 1.638, 22.183], [1.358, 2.811, 18.156], [4.331, 9.553, 15.803], [6.78, 3.066, 19.588], [3.06, 5.468, 20.37], [3.087, 9.646, 23.94], [3.089, 7.206, 24.006], [-0.394, 5.557, 20.323], [4.836, 9.609, 21.987], [3.088, 4.392, 23.952], [8.34, 6.884, 22.181], [3.087, 1.95, 23.997], [8.34, 9.612, 21.985], [4.84, 8.356, 23.573], [1.363, 9.294, 19.874], [1.249, 5.475, 18.351], [1.339, 9.607, 21.986], [6.75, 6.7, 18.561], [8.445, 4.18, 19.863], [-0.35, 2.969, 20.123], [5.084, 5.963, 15.061], [-0.412, 5.766, 22.482], [8.34, 8.354, 23.568], [-0.41, 4.392, 23.954], [-0.411, 1.95, 24.0], [8.392, 5.517, 18.343], [1.339, 8.355, 23.574], [1.338, 1.633, 22.181], [8.358, 8.052, 18.384], [3.109, 1.566, 18.592], [8.339, 3.1, 23.581], [4.839, 3.099, 23.579], [-0.452, 1.113, 16.45], [-0.39, 1.468, 18.742], [6.588, 4.392, 23.955], [0.742, 3.46, 15.917], [1.337, 4.357, 21.998], [-0.408, 8.285, 20.13], [1.287, 8.043, 18.268], [3.087, 0.517, 22.467], [-0.416, 7.205, 24.003], [4.839, 1.634, 22.185], [6.822, 1.818, 17.826], [1.37, 4.22, 19.89], [6.589, 1.95, 24.001], [-0.387, 6.886, 18.624], [-0.388, 10.74, 20.342], [3.098, 10.846, 20.31], [6.649, 5.484, 20.331], [-0.412, 9.645, 23.939], [-1.316, 2.929, 16.006], [6.589, 0.52, 22.468], [4.851, 2.466, 18.213], [3.105, 3.025, 19.98], [4.817, 9.536, 19.958], [1.339, 3.099, 23.577], [4.855, 5.566, 18.432], [1.233, 10.512, 16.224], [8.955, 4.864, 15.241], [4.362, 7.343, 13.257], [6.315, 8.232, 19.777], [4.134, 10.22, 18.058], [1.525, 2.767, 16.721], [8.331, 0.512, 18.527], [4.989, 6.872, 16.084], [4.742, 6.11, 13.757], [4.927, 10.134, 16.895], [2.051, 8.877, 15.492], [3.664, 7.35, 16.372], [-0.524, 6.841, 16.418], [7.296, 2.448, 16.024], [2.981, 6.684, 18.544], [1.297, 10.729, 18.371], [-1.024, 5.878, 15.801], [6.034, 7.296, 16.781], [3.314, 8.628, 15.875]]}, "run_times": ["melt and quench of 2 cells with the learned potential PET-MAD, 64 runs (164 atoms): 2,029 to 5,369 s each on 4 vCPUs (AMD EPYC, Intel Xeon).", "r²SCAN relaxation, 127 runs (164 atoms): 110 to 740 s each on 16 vCPUs (AMD EPYC, Intel Xeon).", "HSE06 single point, 4 runs (164 atoms): 589 to 679 s each on 16 vCPUs (AMD EPYC)."]}